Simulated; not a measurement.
{"formula": "C2H6Se2", "space_group": "Fdd2", "property": "relaxed structure and formation energy", "method": {"name": "r²SCAN+rVV10", "program": "dft", "known_error": "On molecular and organic crystals with hydrogen in our tests, none with a Hubbard U, it put 14 formation energies 0.1 eV per atom below their measured enthalpies, and made volumes 5% too small, on average. Its competing phases and elements may have used any of our builds. Put on one zero, their energies agreed within 0.13 meV per atom in nine of ten, but about one magnetic run in fifty ended in another state."}, "notes": ["The hull is built from a list of measured and predicted phases of these elements, in the same method. Most of those were relaxed by a learned potential and then loosely by DFT, which in a few left the potential's cell as it was.", "The formation energy leaves out zero-point energy, which matters with so much hydrogen.", "The cohesive energy is relative to free atoms, and not to free molecules.", "An organic compound can lie far above the hull and still keep, since its bonds change only over high barriers.", "The groups are judged by their atoms' distances, and leave out bonds to metals.", "A label such as C1 counts that element's sites, in the structure's order.", "Our list of phases has no other structure of this formula, so none was compared.", "In a crystal of molecules, the gap in r²SCAN+rVV10 was typically 35 to 45% narrower than by G₀W₀ in our tests."], "values": {"formation_energy_eV_per_atom": -0.099, "energy_above_hull_meV_per_atom": 94, "cohesive_energy_eV_per_atom": 3.58, "band_gap_eV": 2.29, "gap_is_direct": true, "least_direct_gap_eV": 2.29, "density_g_per_cm3": 2.55, "volume_Å3_per_atom": 12.23, "magnetic_order": "none", "covalent_groups_of_non_metals_per_formula_unit": {"C2H6Se2": 1}, "dimensions_of_bonding": 0, "is_polar": true, "nearest_neighbours_Å": {"C–H": 1.09, "C–Se": 1.96}, "neighbours": {"C1 and C2": "3 H at 1.09 Å and 1 Se at 1.96 Å", "H1, H2, H3, H4, H5 and H6": "1 C at 1.09 Å", "Se1 and Se2": "1 C at 1.96 Å and 1 Se at 2.33 Å (C–Se–Se 100 to 102°)"}, "lowest_mixture_of_other_formulas": [{"formula": "CH4", "space_group": "I-43m", "share_of_atoms": 0.75, "formation_energy_eV_per_atom": -0.258, "structure_is_from": "the Materials Project"}, {"formula": "Se", "share_of_atoms": 0.2}, {"formula": "C", "share_of_atoms": 0.05}], "energy_above_that_mixture_meV_per_atom": 94}, "structure": {"cell": {"a": 17.396, "b": 21.96, "c": 5.122}, "sites": [["C", "16b", 0.0428, 0.0952, 0], ["C", "16b", 0.0691, 0.2375, 0.5074], ["H", "16b", 0.0091, 0.3836, 0.4232], ["H", "16b", 0.0133, 0.2192, 0.562], ["H", "16b", 0.0348, 0.0461, 1.0158], ["H", "16b", 0.0586, 0.1135, 0.1899], ["H", "16b", 0.0683, 0.2871, 0.5165], ["H", "16b", 0.0859, 0.2227, 0.3129], ["Se", "16b", 0.1034, 0.4613, 0.0108], ["Se", "16b", 0.1274, 0.1062, 0.7516]], "relaxed_in": "r²SCAN+rVV10", "before_relaxation": {"source": "a calculated one from the Materials Project", "space_group": "Fdd2", "cell": {"a": 19.31, "b": 24.238, "c": 5.684}, "sites": [["C", "16b", 0.0445, 0.0988, 0], ["C", "16b", 0.0724, 0.2331, 0.5373], ["H", "16b", 0.0022, 0.3797, 0.4401], ["H", "16b", 0.0193, 0.2235, 0.591], ["H", "16b", 0.0355, 0.054, 0.9964], ["H", "16b", 0.0596, 0.1114, 0.1774], ["H", "16b", 0.0804, 0.278, 0.5392], ["H", "16b", 0.0838, 0.2168, 0.3619], ["Se", "16b", 0.1105, 0.4553, 0.0208], ["Se", "16b", 0.1211, 0.1098, 0.7742]]}}, "notes_on_the_results": {"notes": ["DFT reaches this structure both by itself and after a learned potential has taken the relaxation's first steps. No distortion of lower symmetry was looked for, except any that an order of spins or orbitals brings, so the crystal may be unstable against one.", "The strongest bonds, judged by their lengths, form separate C₂H₆Se₂ groups, and the shortest contact between those is H–H at 2.36 Å. Between atoms other than H it is Se–Se at 3.44 Å.", "The formation energy is relative to graphite, H₂ molecules and trigonal Se.", "The relaxed crystal is itself among the listed phases, one from the Materials Project, and the Materials Project or the COD lists a sample in its space group.", "No moments survive from a start with parallel spins.", "The band gap is direct, at the zone-boundary point k = (0.5, 0.5, 0.5). Here k is in the reciprocal axes of the conventional cell."]}, "run_times": {"relaxation_and_ground_state": ["The learned potential PET-MAD, first guess at the structure, which DFT may not use (40 atoms): 18 s on 4 vCPUs (AMD EPYC).", "r²SCAN+rVV10 single point, 2 runs (40 atoms, 20 k-points, spin-polarised): 14 s each on 16 vCPUs (AMD EPYC).", "r²SCAN+rVV10 relaxation, 4 runs (40 atoms): from 12 s (20 k-points, 2 steps) to 26 s (20 k-points, 11 steps) on 16 vCPUs (AMD EPYC), summing to 83 s.", "r²SCAN+rVV10 single point with band energies, 2 runs (40 atoms, 24 k-points): 14 s (bands at 26 k-points) and 18 s (bands at 57 k-points) on 16 vCPUs.", "Together these used 39 vCPU-minutes."]}}